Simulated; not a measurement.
{"formula": "Bi2AsSe", "space_group": "R-3m", "property": "electric field gradients and quadrupole couplings", "method": {"name": "r²SCAN+rVV10", "program": "dft", "known_error": "In our tests on 74 crystals, 83 quadrupole couplings of various elements lay typically 10% from the measured ones, and within 25% four times in five, though small ones can be far off."}, "notes": ["The gradients are for atoms at rest. Vzz is the tensor's principal value of largest size. A coupling is the size of eQVzz/h, for the isotope's tabulated quadrupole moment Q (Stone, IAEA, INDC(NDS)-0833, 2021, and for Bi arXiv:2503.19488). The gradients are calculated with harder PAW data than usual, which can change the gradients at elements other than Bi by about a tenth.", "Spin–orbit coupling is left out, which can move the gradients at and beside Bi. In our tests it moved some heavy elements' by next to nothing, and Bi's in Bi₂Se₃ by over half."], "caution": "Some of these results are doubtful; see the notes after them.", "structure": {"cell": {"a": 4.084, "c": 22.538}, "sites": [["Bi", "6c", 0, 0, 0.2536], ["As", "3a", 0, 0, 0], ["Se", "3b", 0, 0, 0.5]], "relaxed_in": "r²SCAN+rVV10", "starting_structure": "a calculated one from the Alexandria database"}, "values": {"sites": {"Bi": {"Vzz_1e21_V_per_m2": 11.3, "asymmetry": 0.0, "Vzz_axis": "along c", "isotope": "209Bi", "quadrupole_coupling_size_MHz": 115, "highest_NQR_line_MHz": 19.2}, "As": {"Vzz_1e21_V_per_m2": 4.09, "asymmetry": 0.0, "isotope": "75As", "quadrupole_coupling_size_MHz": 30.7, "highest_NQR_line_MHz": 15.4}, "Se": {"Vzz_1e21_V_per_m2": 8.87, "asymmetry": 0.0}}}, "ground_state": {"method": "r²SCAN+rVV10", "program": "dft", "energy_above_hull_meV_per_atom": 97, "magnetic_order": "none"}, "notes_on_the_results": {"notes": ["By Löwdin's projections, Bi's p orbital along the axis of Vzz holds 0.84 electrons, and the two across it 0.89 each on average. These counts move charge from anions to cations, so they compare only between sites with like neighbours, and to about 0.03 electron. In our tests an imbalance of under 0.2 electron followed the gradient poorly.", "At As and Se, a coarser mesh of k-points may change the gradient by up to a quarter, or by 0.04 × 10²¹ V/m² where it is small."]}, "run_times": {"this_property": ["r²SCAN+rVV10 single point with electric field gradients, 2 runs (4 atoms, 800 eV cutoff): 28 s (4,000 k-points) and 47 s (10,800 k-points) on 16 vCPUs (AMD EPYC).", "r²SCAN+rVV10 single point (4 atoms, 2,048 k-points): 24 s on 4 vCPUs (AMD EPYC).", "Together these used 22 vCPU-minutes."]}}